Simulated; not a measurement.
{"formula": "Ca2MgSnN", "space_group": "P4/mmm", "property": "Bader charges", "method": {"name": "r²SCAN, with Bader's analysis of the density", "program": "our DFT code", "known_error": "In our tests on over 100 crystals, our DFT code's and VASP's mean charges of an element differed by 0.01 e in the median, and by about 0.3 e at most, in perchlorates, where our DFT code's match a calculation with all the electrons."}, "notes": ["A Bader charge is not an oxidation state: in a salt it's usually smaller, and in an alloy it also counts how the atoms share the space.", "Our own script averages the atoms' charges, and gives any maximum of the density on a bond between two like atoms of a non-metal or metalloid to those atoms.", "Electrons between the atoms, as in an electride, count as an atom's unless the density has a maximum there.", "The values leave out spin–orbit coupling."], "structure": {"cell": {"a": 5.035, "c": 4.16}, "sites": [["Ca", "2e", 0, 0.5, 0.5], ["Mg", "1a", 0, 0, 0], ["Sn", "1c", 0.5, 0.5, 0], ["N", "1b", 0, 0, 0.5]], "relaxed_in": "r²SCAN", "starting_structure": "a calculated one from the Alexandria database"}, "values": {"mean_charges_e": {"Ca": 1.37, "Mg": 1.58, "Sn": -2.08, "N": -2.24}, "mean_basin_volumes_Å3": {"Ca": 13.8, "Mg": 7.1, "Sn": 49.0, "N": 21.7}}, "ground_state": {"method": "r²SCAN", "program": "our DFT code", "energy_above_hull_meV_per_atom": 81, "magnetic_order": "none"}, "run_times": {"this_property": ["Our DFT code, r²SCAN single point with Bader charges (5 atoms, 784 k-points): 8 s on 4 vCPUs (AMD EPYC)."]}}